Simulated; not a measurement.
{"formula": "UCr2Si2", "space_group": "I4/mmm", "property": "relaxed structure and formation energy", "method": {"name": "r²SCAN", "program": "dft", "known_error": "On compounds of Pa to Cm in our tests, with or without rVV10, it missed over 50 measured formation enthalpies by 0.07 to 0.08 eV per atom and 147 volumes by 2.2% on average."}, "notes": ["A learned potential took the relaxation's first steps, and DFT finished it. No distortion of lower symmetry was looked for, except any that an order of spins or orbitals brings, so the crystal may be unstable against one.", "The values with spin–orbit coupling rest on a further run, with no atom moved and the spins started along c. All the others leave it out. With Pa to Cm we haven't tested the coupling's effect on the formation energy, which can differ much between functionals.", "The hull is built from a list of measured and predicted phases of these elements, in the same method. Most of those were relaxed by a learned potential and then loosely by DFT, which in a few left the potential's cell as it was.", "In our tests the cohesive energies of 22 transition metals missed by 0.4 eV per atom on average, and a compound carries its elements' errors in proportion.", "In our tests the cohesive energies of Th to Cm missed by up to 1 eV per atom.", "The states at the Fermi level are averaged over about 0.1 eV.", "Our list of phases has no other structure of this formula, so none was compared.", "r²SCAN puts the magnetic metals Cr, Fe and Co too low in energy beside many of their compounds, so one that has been made can seem unstable, most of all where that element is among its competing phases. In our tests, the formation energies of CoSb, Co₂P, Zr₂Co, HfCo₂, FeGe, FeSi and Cr₃Si lay about 0.1 to 0.2 eV per atom above measured ones, but those of Pt's alloys with Cr or Fe (CrPt₃, FePt, FePt₃ and Fe₃Pt) lay about as far below.", "A partly filled 5f shell has several states in r²SCAN, and a calculation can end in one that is up to 0.1 eV per atom above the lowest, with another gap and another ranking of the magnetic orders. In our tests, r²SCAN's volumes for metals with moments on uranium ran from 4% too small to 7% too large.", "The moments on uranium are the spins alone, without the orbital moment, which opposes the spin and is usually as large or larger. The real moments on uranium, and their order, may be quite different, and in many such metals they vanish.", "Uranium has no stable isotope, so this crystal is radioactive.", "DFT can miss strong correlation in the 5f bands of uranium, so the real states at the Fermi level may be quite different.", "r²SCAN can give a metal moments that are too large, or that the real one lacks, and can choose the wrong order.", "r²SCAN's large moments on Cr made several metals' volumes over 5% too large in our tests."], "caution": "Some of these results are doubtful; see the notes after them.", "structure": {"cell": {"a": 4.041, "c": 10.412}, "sites": [["U", "2a", 0, 0, 0], ["Cr", "4d", 0, 0.5, 0.25], ["Si", "4e", 0, 0, 0.3865]], "relaxed_in": "r²SCAN", "before_relaxation": {"source": "a measured one from the Crystallography Open Database", "space_group": "I4/mmm", "cell": {"a": 3.913, "c": 10.507}, "sites": [["U", "2a", 0, 0, 0], ["Cr", "4d", 0, 0.5, 0.25], ["Si", "4e", 0, 0, 0.3863]]}}, "values": {"formation_energy_eV_per_atom": -0.385, "energy_above_hull_meV_per_atom": 0, "cohesive_energy_eV_per_atom": 4.74, "band_gap_eV": 0.0, "states_at_fermi_level_per_eV_per_atom": 0.82, "unenhanced_sommerfeld_coefficient_mJ_per_K2_per_mol_of_atoms": 1.93, "density_g_per_cm3": 7.78, "volume_Å3_per_atom": 17.0, "magnetic_order": "ferrimagnetic", "kind_of_order_is_decided_in_this_method": false, "net_moment_μB_per_formula_unit": 2.51, "formation_energy_with_spin_orbit_eV_per_atom": -0.392, "band_gap_with_spin_orbit_eV": 0.0, "states_at_fermi_level_with_spin_orbit_per_eV_per_atom": 0.92, "dimensions_of_bonding": 3, "is_polar": false, "nearest_neighbours_Å": {"Si–Si": 2.36, "Cr–Si": 2.47, "U–Si": 3.09}, "neighbours": {"U": "8 Si at 3.09 Å and 8 Cr at 3.30 Å", "Cr": "4 Si at 2.47 Å, 4 Cr at 2.86 Å and 4 U at 3.30 Å", "Si": "1 Si at 2.36 Å, 4 Cr at 2.47 Å and 4 U at 3.09 Å"}, "lowest_mixture_of_other_formulas": [{"formula": "Cr3Si", "space_group": "Pm-3n", "share_of_atoms": 0.533, "formation_energy_eV_per_atom": -0.161, "structure_is_from": "the Materials Project"}, {"formula": "U3Si5", "space_group": "P-62m", "share_of_atoms": 0.381, "formation_energy_eV_per_atom": -0.441, "structure_is_from": "our own calculations"}, {"formula": "U2Si", "space_group": "C2/c", "share_of_atoms": 0.086, "formation_energy_eV_per_atom": -0.344, "structure_is_from": "our own calculations"}], "energy_above_that_mixture_meV_per_atom": -102}, "measured": ["Measured at an unlisted temperature: a = 3.913 Å and c = 10.507 Å (Matsuda et al., Journal of Physics: Condensed Matter 15, S2023, 2003; COD 1532855). The relaxed volume is 5.7% larger. In the measured cell, the relaxed fractional coordinates put every atom within 0.01 Å of its measured place.", "Measured: volume 16.09 Å³/atom (diffraction)."], "notes_on_the_results": {"notes": ["Its volume ends 6% larger than in the measured structure from which it began, which is beyond the usual error.", "The formation energy is relative to α-U, antiferromagnetic bcc Cr and diamond Si.", "The relaxed crystal is itself among the listed phases, one from the Materials Project, and the Materials Project or the COD lists a sample in its space group.", "The magnetic order is undecided, since most of the net moment is that of U spins, alone or in chains or layers, on which the other spins' couplings largely cancel, and no order was obtained that differs only in that these alternate."]}, "run_times": {"relaxation_and_ground_state": ["r²SCAN single point, 17 runs: from 12 s (5 atoms, 128 k-points, spin-polarised) to 68 s (10 atoms, 256 k-points, spin-polarised, light settings) on 4 vCPUs (AMD EPYC), summing to 9.9 min.", "r²SCAN single point, 4 runs (10 atoms, 256 k-points, spin-polarised, light settings): 10 to 26 s each on 16 vCPUs (AMD EPYC), summing to 69 s.", "r²SCAN relaxation, 3 runs (5 atoms, 512 k-points, spin-polarised): from 84 s (5 steps) to 2.4 min (6 steps) on 4 vCPUs (AMD EPYC), summing to 5.5 min.", "r²SCAN relaxation, 2 runs (10 atoms, spin-polarised): 53 s (240 k-points, 3 steps) and 2.4 min (256 k-points, 7 steps) on 16 vCPUs (AMD EPYC).", "r²SCAN single point with band energies (5 atoms, 1,125 k-points, bands at 284 k-points, spin-polarised): 30 s on 16 vCPUs (AMD EPYC).", "r²SCAN single point with density of states (5 atoms, 243 k-points, 1,944-point k-mesh for the density of states, spin-polarised): 33 s on 4 vCPUs (AMD EPYC).", "r²SCAN+SOC single point with density of states (5 atoms, 243 k-points, 1,944-point k-mesh for the density of states): 62 s on 16 vCPUs (AMD EPYC).", "Together these used 2.6 vCPU-hours."]}}